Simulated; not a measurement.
{"formula": "PbCdCoO4", "space_group": "Imma", "property": "a calculation that gave no result", "of": {"calculation": "magnetocrystalline anisotropy", "settings": {"functional": "r2SCAN", "self-consistent": false}}, "method": {"name": "magnetocrystalline anisotropy, for the crystal as relaxed in r²SCAN+U (U = 2.3 eV on Co)", "program": "dft"}, "notes": ["The remaining notes are on the crystal's structure and ground state.", "In our tests on oxides, the gap in r²SCAN with a U missed measured ones by 0.5 eV on average, and was about as often too wide as too narrow.", "r²SCAN+U can choose the wrong magnetic order, or give one to a crystal that really has none."], "caution": "The crystal's structure or ground state is in some doubt; see the notes after the results.", "structure": {"cell": {"a": 6.287, "b": 6.616, "c": 9.096}, "sites": [["Pb", "4a", 0, 0, 0], ["Cd", "4e", 0, 0.25, 0.6411], ["Co", "4c", 0.25, 0.25, 0.25], ["O", "8h", 0, 0.0341, 0.2347], ["O", "8i", 0.2322, 0.25, 0.0129]], "relaxed_in": "r²SCAN+U (U = 2.3 eV on Co)", "starting_structure": "a calculated one from the Alexandria database"}, "ground_state": {"method": "r²SCAN+U", "program": "dft", "energy_above_hull_meV_per_atom": 46, "magnetic_order": "antiferromagnetic"}, "notes_on_the_results": {"notes": ["The anisotropy is not settled, since the spins' response to spin–orbit coupling comes out unstable. An unstable response may be the method's fault, or the calculated collinear order may be no minimum.", "The remaining notes are on the crystal's structure and ground state.", "The ground state's band edges weren't searched for again with spin–orbit coupling, so its gap with that may be too wide."]}, "run_times": {"this_calculation": ["r²SCAN single point with force-theorem magnetic anisotropy, stopped by an error, 3 runs (28 atoms, 54 k-points, spin-polarised): 68 s to 2.2 min each on 16 vCPUs (Intel Xeon), summing to 5.1 min."]}}